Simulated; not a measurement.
{"material": "amorphous SiO₂/largely crystalline HfO₂ with an oxide layer of 75% Li and 25% Dy", "family": "dipole layers between amorphous silica and largely crystalline hafnia", "design": {"dopant": "Li", "codopant": "Dy", "share": 25}, "added_cations_1e14_per_cm2": {"Dy": 1.81, "Li": 5.44}, "method": "Learned potentials made this structure. NEP89 quenched the two films, and PET-MAD relaxed them, and then, with every mass set to 25 u, melted the middle of the stack at 5000 K, held it at 3200 K for 4.5 ps, cooled it to 1400 K in 9 ps and then to 100 K, and relaxed it. r²SCAN in our DFT code at 500 eV (PAW, Γ point, dipole correction) then relaxed it for up to 12 steps, towards 0.12 eV/Å. Atoms tagged 0 stayed where the potentials put them, and those tagged 2 moved as one body. The undoped stacks' and crystalline oxides' values were calculated beforehand in our DFT code, with the same PAW files. A threshold shift is the vacuum step of a blank, which is the same stack with a layer of HfO₂, less this stack's. The learned potential is poor for open 4f shells, so it melted Y in place of Dy, and only the DFT relaxation tells the two apart. There Dy is trivalent, with its 4f electrons held in the core, so their levels are left out of the gap.", "check_against_measurements": "This method missed its check: for six elements, differences between mean shifts were 0.32 V off, where 0.25 was allowed and predicting no change gives 0.44. That supports a large change's direction, and not its size. The other quantities are unchecked. Measured with Dy alone, in other stacks: about −0.25 V from a 1 nm cap, of which an unknown share reached the interface (Van Elshocht et al., Journal of Vacuum Science and Technology B 27, 209, 2009). No measured shift was compared for Li.", "limits": "There is no silicon channel, gate metal or fixed charge, and the layer was put at the interface by hand. The potentials have no explicit long-range electrostatics. PET-MAD's energies favour large dipoles more than r²SCAN's do, so it probably exaggerates differences between layers. The slab's free faces can set its gap. The melt's height is fixed by an assumed volume for each oxide, which the added thickness mostly repeats.", "note": "This is one small glass. Its step scatters from glass to glass by 0.6 to 1.2 V, depending on the layer, so only the mean of many is a prediction. A state's shares are as our DFT code divides it among the atoms, and another division would give other shares.", "caution": "Some of these results are doubtful; see the notes after them.", "zero_of_the_shifts": "The blank only adds HfO₂ to HfO₂, which should shift nothing, yet its vacuum step lies 0.26 ± 0.05 V from that of the stack with no layer, for an unknown cause. So the zero of these shifts is unsure by about that much, and those from the blank were mostly more negative than the measured ones.", "threshold_shift_of_all_cells_V": {"mean": -0.707, "standard_error": 0.075, "cells": 128, "mean_from_the_stack_with_no_layer": -0.443}, "r2SCAN": {"vacuum_step_hafnia_less_silica_eV": -0.054, "slab_gap_eV": 4.315, "highest_filled_state_shares": {"O": 0.94, "Si": 0.0, "Hf": 0.06, "Dy": 0.0, "Li": 0.0}, "lowest_empty_state_shares": {"O": 0.57, "Si": 0.15, "Hf": 0.25, "Dy": 0.0, "Li": 0.03}, "threshold_shift_V": -1.49, "largest_force_left_eV_per_angstrom": 0.115, "dopants": {"Dy": {"effective_coordination_number": 6.3, "oxygen_bond_angstrom": 2.307, "share_of_its_oxygens_on_Si": 0.55, "share_of_its_oxygens_on_Hf": 0.64}, "Li": {"effective_coordination_number": 3.21, "oxygen_bond_angstrom": 1.967, "share_of_its_oxygens_on_Si": 0.82, "share_of_its_oxygens_on_Hf": 0.29}}, "Si_O_Si_bridges": 41, "oxygens_on_one_Si": 14, "O_O_bonds": 0}, "structure_from_the_learned_potentials": {"cell_angstrom": [10.5, 10.5, 28.0], "elements": "O Si Si Si O O O Si O O O O O O O Si O O Si Si O O Si O O Si O O Si O Si O Si O Si O O O Si O O O O O Si Si O O O Si O O O O Si O O Si O O O O O Si O Si O Si Si Si O O O O O Hf O Hf O O Hf Hf Hf Hf Hf O O O Hf O O O O Hf O Hf O O O O O O O O O O O O O Hf O Hf Hf O Hf Hf O O O O Hf Hf O O O Hf O O Hf O Hf Hf Hf O O O Hf O O O O Hf O O O Dy Li Li Li O Li Li O O Dy O O Li", "tags": "11101010011010101100010010001110100001111110111101101010100001010011101011112111111121212122222122121222122212212221111121112221112222112212212111111111111111", "positions_angstrom": [[1.553, 8.051, 13.422], [7.203, 9.996, 10.36], [2.095, 8.633, 12.026], [6.634, 8.382, 7.62], [2.637, 1.707, 13.97], [3.826, 2.789, 8.935], [6.295, 0.778, 10.504], [9.465, 2.589, 8.388], [0.504, 2.255, 7.924], [9.426, 4.612, 13.068], [9.168, 7.715, 10.99], [0.215, 10.23, 7.881], [3.732, 8.161, 11.948], [9.564, 5.928, 6.2], [5.215, 2.748, 14.612], [0.152, 10.073, 6.246], [9.869, 1.191, 12.386], [7.155, 4.046, 11.373], [8.408, 1.641, 5.951], [4.251, 2.934, 7.395], [5.741, 6.997, 7.622], [4.714, 0.53, 13.063], [5.97, 5.375, 7.543], [7.142, 5.053, 6.479], [7.951, 6.915, 13.184], [5.689, 0.572, 6.213], [8.088, 7.968, 7.077], [10.138, 7.206, 8.511], [9.865, 1.018, 10.76], [2.847, 6.053, 10.951], [6.035, 4.806, 10.592], [8.391, 1.663, 7.586], [3.383, 3.155, 10.43], [6.766, 9.087, 9.062], [2.854, 0.858, 6.259], [1.548, 0.157, 5.586], [4.211, 0.313, 5.543], [0.863, 0.798, 10.094], [10.476, 7.266, 10.147], [7.169, 4.699, 14.469], [4.645, 3.968, 10.992], [9.198, 9.264, 13.29], [1.927, 3.79, 10.225], [4.683, 4.481, 7.096], [8.375, 8.201, 12.324], [4.124, 6.538, 11.827], [9.948, 8.144, 16.753], [9.363, 2.412, 10.016], [3.076, 2.492, 6.334], [6.07, 3.908, 15.343], [0.279, 5.734, 10.666], [6.43, 4.784, 8.978], [5.524, 6.32, 11.013], [9.149, 4.119, 7.991], [8.464, 5.516, 13.922], [2.651, 0.53, 7.869], [1.198, 8.243, 10.684], [9.586, 7.378, 6.977], [9.504, 0.503, 5.552], [8.792, 3.213, 5.552], [6.974, 1.133, 5.362], [3.349, 1.789, 11.26], [6.045, 9.573, 6.707], [3.211, 0.94, 12.663], [5.433, 1.809, 7.25], [8.686, 4.574, 6.497], [8.816, 10.372, 10.317], [9.567, 0.311, 13.797], [1.631, 5.026, 11.262], [1.196, 0.878, 8.503], [6.325, 0.345, 16.547], [10.424, 8.464, 6.08], [8.236, 2.718, 18.87], [1.416, 2.433, 19.067], [9.52, 5.092, 17.609], [8.437, 6.812, 17.204], [10.121, 1.268, 20.823], [3.085, 3.489, 18.414], [4.652, 10.197, 18.482], [2.14, 5.836, 15.329], [4.8, 0.388, 15.194], [10.217, 3.428, 18.515], [10.196, 9.171, 18.437], [6.422, 9.378, 18.374], [6.621, 5.047, 22.211], [1.416, 4.572, 17.782], [4.873, 8.999, 22.576], [4.892, 2.517, 18.974], [4.873, 7.631, 21.105], [3.01, 2.599, 16.622], [3.117, 3.796, 20.625], [6.621, 6.515, 20.817], [10.125, 3.796, 20.628], [10.121, 5.045, 22.214], [3.119, 1.267, 20.82], [8.098, 1.36, 16.725], [4.868, 3.75, 22.576], [1.374, 8.996, 22.577], [9.265, 6.064, 15.265], [10.12, 6.515, 20.821], [3.081, 10.394, 16.101], [1.373, 3.749, 22.588], [1.37, 0.938, 22.638], [8.371, 0.942, 22.637], [1.197, 10.407, 17.706], [8.368, 6.194, 22.635], [6.628, 3.794, 20.628], [4.872, 0.94, 22.63], [4.513, 4.957, 18.507], [4.872, 2.381, 21.104], [6.629, 9.044, 20.622], [1.493, 1.311, 16.05], [1.371, 7.63, 21.102], [1.37, 6.192, 22.635], [8.372, 7.632, 21.103], [0.527, 5.07, 16.024], [4.985, 5.03, 15.85], [10.079, 2.03, 17.01], [0.379, 0.156, 14.72], [1.369, 8.108, 18.97], [10.121, 10.292, 22.208], [2.949, 9.258, 18.131], [0.91, 3.343, 15.187], [6.917, 5.578, 17.888], [3.123, 6.516, 20.821], [6.624, 10.296, 22.207], [10.123, 9.045, 20.621], [8.37, 10.378, 18.099], [6.411, 3.781, 18.573], [8.518, 7.82, 18.955], [1.37, 2.383, 21.112], [8.373, 2.385, 21.11], [3.12, 10.292, 22.207], [8.376, 3.75, 22.586], [2.25, 10.23, 12.168], [8.441, 0.991, 14.738], [3.12, 5.045, 22.212], [6.625, 1.267, 20.817], [6.668, 7.924, 16.927], [4.873, 6.192, 22.638], [8.375, 8.999, 22.578], [5.095, 6.543, 17.447], [3.12, 9.044, 20.62], [4.987, 9.041, 14.619], [5.088, 7.754, 19.024], [3.343, 7.592, 14.673], [8.948, 4.308, 11.319], [0.259, 3.409, 13.389], [6.354, 2.287, 11.779], [1.74, 4.37, 12.701], [4.805, 1.009, 9.514], [5.354, 9.284, 12.762], [4.12, 5.96, 13.321], [3.506, 7.745, 16.896], [3.149, 3.979, 14.473], [6.879, 3.126, 16.602], [7.08, 9.034, 11.73], [0.125, 8.565, 14.849]]}, "structure_after_r2SCAN": {"cell_angstrom": [10.5, 10.5, 28.0], "elements": "O Si Si Si O O O Si O O O O O O O Si O O Si Si O O Si O O Si O O Si O Si O Si O Si O O O Si O O O O O Si Si O O O Si O O O O Si O O Si O O O O O Si O Si O Si Si Si O O O O O Hf O Hf O O Hf Hf Hf Hf Hf O O O Hf O O O O Hf O Hf O O O O O O O O O O O O O Hf O Hf Hf O Hf Hf O O O O Hf Hf O O O Hf O O Hf O Hf Hf Hf O O O Hf O O O O Hf O O O Dy Li Li Li O Li Li O O Dy O O Li", "tags": "11101010011010101100010010001110100001111110111101101010100001010011101011112111111121212122222122121222122212212221111121112221112222112212212111111111111111", "positions_angstrom": [[1.58, 7.981, 13.207], [7.198, 10.007, 10.345], [2.107, 8.668, 11.86], [6.634, 8.382, 7.62], [2.44, 1.853, 13.746], [3.826, 2.789, 8.935], [6.259, 0.75, 10.578], [9.465, 2.589, 8.388], [0.504, 2.255, 7.924], [9.541, 4.513, 12.765], [9.194, 7.793, 10.895], [0.215, 10.23, 7.881], [3.763, 8.272, 11.751], [9.564, 5.928, 6.2], [5.467, 2.672, 14.159], [0.152, 10.073, 6.246], [9.899, 1.129, 12.317], [7.063, 4.025, 11.413], [8.408, 1.641, 5.951], [4.251, 2.934, 7.395], [5.741, 6.997, 7.622], [4.592, 0.507, 12.99], [5.97, 5.375, 7.543], [7.142, 5.053, 6.479], [8.021, 6.812, 13.008], [5.689, 0.572, 6.213], [8.088, 7.968, 7.077], [10.138, 7.206, 8.511], [9.858, 1.002, 10.714], [2.89, 6.144, 10.802], [6.008, 4.815, 10.58], [8.391, 1.663, 7.586], [3.348, 3.201, 10.401], [6.766, 9.087, 9.062], [2.854, 0.858, 6.259], [1.548, 0.157, 5.586], [4.211, 0.313, 5.543], [0.861, 0.806, 10.079], [10.503, 7.324, 10.097], [7.418, 4.62, 14.343], [4.574, 4.051, 10.974], [9.24, 9.188, 13.222], [1.903, 3.847, 10.178], [4.683, 4.481, 7.096], [8.392, 8.166, 12.245], [4.166, 6.64, 11.674], [10.282, 7.888, 16.469], [9.358, 2.419, 10.01], [3.076, 2.492, 6.334], [6.262, 3.764, 15.045], [0.333, 5.83, 10.626], [6.43, 4.784, 8.978], [5.562, 6.376, 10.878], [9.149, 4.119, 7.991], [8.65, 5.426, 13.676], [2.651, 0.53, 7.869], [1.23, 8.337, 10.51], [9.586, 7.378, 6.977], [9.504, 0.503, 5.552], [8.792, 3.213, 5.552], [6.974, 1.133, 5.362], [3.347, 1.796, 11.17], [6.045, 9.573, 6.707], [3.113, 0.976, 12.583], [5.433, 1.809, 7.25], [8.686, 4.574, 6.497], [8.797, 10.395, 10.229], [9.641, 0.233, 13.698], [1.678, 5.128, 11.186], [1.196, 0.878, 8.503], [6.586, 0.187, 16.413], [10.424, 8.464, 6.08], [8.448, 2.567, 18.489], [1.646, 2.29, 18.702], [9.708, 5.012, 17.359], [8.6, 6.68, 16.867], [10.342, 1.084, 20.47], [3.294, 3.409, 18.112], [4.884, 10.069, 18.202], [2.484, 5.926, 15.224], [5.067, 0.249, 15.019], [10.464, 3.326, 18.168], [10.447, 8.998, 18.115], [6.664, 9.23, 18.06], [6.842, 4.862, 21.858], [1.647, 4.58, 17.653], [5.093, 8.814, 22.223], [5.09, 2.394, 18.63], [5.093, 7.446, 20.753], [3.212, 2.529, 16.308], [3.337, 3.612, 20.273], [6.842, 6.33, 20.464], [10.345, 3.612, 20.276], [10.341, 4.861, 21.861], [3.34, 1.083, 20.467], [8.313, 1.269, 16.603], [5.089, 3.565, 22.223], [1.594, 8.811, 22.224], [9.512, 6.024, 14.953], [10.341, 6.331, 20.468], [3.253, 10.291, 15.633], [1.594, 3.564, 22.235], [1.591, 0.754, 22.285], [8.592, 0.758, 22.284], [1.486, 10.226, 17.458], [8.588, 6.009, 22.282], [6.849, 3.61, 20.275], [5.093, 0.756, 22.277], [4.741, 4.859, 18.207], [5.092, 2.196, 20.752], [6.849, 8.86, 20.27], [1.682, 1.226, 15.803], [1.591, 7.446, 20.75], [1.59, 6.008, 22.282], [8.592, 7.448, 20.75], [0.801, 5.303, 15.928], [5.15, 4.85, 15.563], [10.32, 1.868, 16.715], [0.471, 0.045, 14.578], [1.591, 7.888, 18.662], [10.342, 10.108, 21.856], [3.194, 9.086, 17.995], [1.06, 3.579, 15.126], [7.106, 5.44, 17.495], [3.343, 6.332, 20.468], [6.844, 10.111, 21.854], [10.344, 8.86, 20.269], [8.662, 10.205, 17.851], [6.581, 3.675, 18.247], [8.712, 7.668, 18.605], [1.591, 2.199, 20.759], [8.594, 2.2, 20.757], [3.341, 10.107, 21.854], [8.597, 3.566, 22.234], [2.179, 10.255, 12.089], [8.517, 0.941, 14.591], [3.341, 4.86, 21.859], [6.845, 1.082, 20.465], [6.865, 7.801, 16.58], [5.093, 6.008, 22.285], [8.595, 8.814, 22.226], [5.298, 6.424, 17.079], [3.341, 8.859, 20.268], [5.307, 8.974, 14.372], [5.304, 7.602, 18.687], [3.429, 7.77, 14.478], [8.842, 4.005, 11.19], [0.443, 3.474, 13.329], [6.16, 2.322, 12.162], [1.873, 4.508, 12.627], [4.704, 1.026, 9.742], [5.365, 9.341, 12.508], [4.21, 6.111, 13.176], [3.761, 7.726, 16.637], [3.285, 4.057, 14.314], [6.976, 2.946, 16.317], [7.104, 9.017, 11.689], [0.177, 8.415, 14.556]]}, "notes_on_the_results": {"known_limit": "Where our DFT code holds a lanthanide's 4f shell in the core, it uses pslibrary's PAW files with an added f projector. That projector was set by agreement with VASP, so a repeat in VASP isn't wholly independent. "}, "run_times": ["melt and quench of 2 cells with the learned potential PET-MAD, 64 runs (158 atoms): 2,567 to 4,824 s each on 4 vCPUs (AMD EPYC, Intel Xeon).", "r²SCAN relaxation in our DFT code, 128 runs (158 atoms): 110 to 700 s each on 16 vCPUs (AMD EPYC, Intel Xeon).", "HSE06 single point in our DFT code, 4 runs (158 atoms): 462 to 659 s each on 16 vCPUs (AMD EPYC)."]}